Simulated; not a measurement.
{"formula": "AgCoF4", "space_group": "P-1", "property": "relaxed structure and formation energy", "method": {"name": "r²SCAN+U (U = 2.3 eV on Co)", "program": "dft", "known_error": "On oxides and halides with a U in our tests, it missed measured formation enthalpies by 0.03 eV per atom and volumes by 1% on average. Its competing phases and elements may have used any of our builds. Put on one zero, their energies agreed within 0.13 meV per atom in nine of ten, but about one magnetic run in fifty ended in another state."}, "notes": ["A learned potential took the relaxation's first steps, and DFT finished it. No distortion of lower symmetry was looked for, except any that an order of spins or orbitals brings, so the crystal may be unstable against one.", "The hull is built from a list of measured and predicted phases of these elements, in the same method. Most of those were relaxed by a learned potential and then loosely by DFT, which in a few left the potential's cell as it was.", "The energies of the metals with a U, and of O₂, F₂ and Cl₂, each have a shift that is fitted to measured formation enthalpies.", "In our tests on fluorides of Cr and Co, the method favoured the metal's higher valence by about 0.2 eV per metal atom, which bears on the energy above the hull.", "A label such as F1 counts that element's sites, in the structure's order.", "The formation energy is relative to fcc Ag, Co's fitted energy and F₂'s fitted energy.", "Its gap is called direct or indirect in the zone of the magnetic cell, which is twice as large as the crystal's primitive cell and folds its bands.", "In our tests on five chlorides and bromides, the gap in r²SCAN with a U was up to 1.5 eV too narrow. We have tested no fluoride, whose gap may be several eV too narrow.", "r²SCAN+U can choose the wrong magnetic order, or give one to a crystal that really has none.", "With a U, an order of the d orbitals can distort a crystal far more than it really does."], "caution": "Some of these results are doubtful; see the notes after them.", "values": {"formation_energy_eV_per_atom": -1.798, "energy_above_hull_meV_per_atom": 62, "band_gap_eV": 0.73, "gap_is_direct": false, "least_direct_gap_eV": 0.76, "density_g_per_cm3": 4.92, "volume_Å3_per_atom": 13.64, "magnetic_order": "antiferromagnetic", "kind_of_order_is_decided_in_this_method": true, "net_moment_μB_per_formula_unit": 0.0, "dimensions_of_bonding": 3, "is_polar": false, "nearest_neighbours_Å": {"Co–F": 1.8, "Ag–F": 2.27}, "neighbours": {"Ag": "8 F at 2.27 to 2.78 Å [1 more F at 2.99 Å]", "Co": "6 F at 1.80 to 2.17 Å [CoF₆ octahedron, uneven bonds, angles 80 to 100°]", "F1": "1 Co at 1.88 Å and 3 Ag (1 at 2.27, 1 at 2.75 and 1 at 2.78 Å)", "F2": "3 Co (1 at 2.01, 1 at 2.02 and 1 at 2.17 Å)", "F3": "1 Co at 1.83 Å and 3 Ag (1 at 2.31 and 2 at 2.77 Å)", "F4": "1 Co at 1.80 Å and 2 Ag at 2.53 and 2.54 Å"}, "shortest_distances_of_other_pairs_Å": {"Co–Co": 3.19, "Ag–Co": 3.43, "Ag–Ag": 3.97}, "lowest_mixture_of_other_formulas": [{"formula": "AgF2", "space_group": "Pbca", "share_of_atoms": 0.5, "formation_energy_eV_per_atom": -1.342, "structure_is_from": "the Materials Project"}, {"formula": "CoF2", "space_group": "P4_2/mnm", "share_of_atoms": 0.5, "formation_energy_eV_per_atom": -2.363, "structure_is_from": "the Materials Project"}], "energy_above_that_mixture_meV_per_atom": 54}, "structure": {"cell": {"a": 3.973, "b": 5.96, "c": 7.038, "alpha": 79.27, "beta": 89.73, "gamma": 89.85}, "sites": [["Ag", "2i", 0.2479, 0.4103, 0.272], ["Co", "2i", 0.2498, 0.1112, 0.8303], ["F", "2i", 0.249, 0.3305, 0.5998], ["F", "2i", 0.2496, 0.9141, 0.1223], ["F", "2i", 0.2505, 0.3537, 0.9558], ["F", "2i", 0.2536, 0.8522, 0.7341]], "relaxed_in": "r²SCAN+U (U = 2.3 eV on Co)", "before_relaxation": {"source": "a calculated one from the Alexandria database", "space_group": "C2/m", "cell": {"a": 13.606, "b": 4.024, "c": 7.148, "beta": 101.64}, "sites": [["Ag", "4i", 0.0751, 0, 0.2734], ["Co", "4i", 0.1984, 0, 0.8295], ["F", "4i", 0.0893, 0, 0.9481], ["F", "4i", 0.1051, 0, 0.5949], ["F", "4i", 0.2853, 0, 0.1182], ["F", "4i", 0.3143, 0, 0.7369]]}}, "notes_on_the_results": {"notes": ["The crystal's structure is within 0.1 Å of space group P2_1/m.", "The crystal's relaxation began in space group C2/m with 12 atoms in the primitive cell, and didn't keep that symmetry.", "Through its 8 F, Ag shares faces with 2 Ag, edges with 4 Ag and 2 Co, and corners with 4 Co. Through its 6 F, Co shares edges with 2 Ag and 2 Co, and corners with 4 Ag and 2 Co (Co–F–Co 161°).", "The strongest bonds, judged by their lengths, form layers, but the longer bonds between those add up to enough for the network to count as three-dimensional. They wouldn't if all were about 0.1 Å longer, so calling it three-dimensional says little about how firmly the layers hold.", "The crystal lies 62 meV per atom above another structure of this formula, one built by analogy with a form of AgPdF₄, in space group P2_1/c. That structure has a formation energy of −1.860 eV per atom and 12.6 Å³ per atom, and is listed with 12 atoms in its primitive cell. On its own mesh of k-points, that structure's gap is 0.6 eV in r²SCAN+U (a full calculation may find another magnetic order, and a gap that differs by about 1 eV).", "Occupations of the d shells' natural orbitals, out of 1 for each spin, with U = 2.3 eV on Co: Co, majority 1.00 × 3, 0.99 × 2 and minority 1.00, 0.32, 0.19, 0.17, 0.13.", "The electrons with a U may settle in several states, and this is the lowest that a search found in this cell. The orbitals with a U have less symmetry than the starting structure, and the atoms were free to follow."]}, "run_times": {"relaxation_and_ground_state": ["The learned potential PET-OMat, first guess at the structure, which DFT may not use (12 atoms): 10 s on 4 vCPUs (Intel Xeon).", "r²SCAN+U single point, 20 runs (12 atoms): from 6 s (80 k-points, light settings) to 61 s (120 k-points, spin-polarised, light settings) on 4 vCPUs (AMD EPYC), summing to 5.4 min.", "r²SCAN+U single point, 38 runs (spin-polarised): from 7 s (24 atoms, 20 k-points, light settings) to 47 s (24 atoms, 160 k-points) on 16 vCPUs, summing to 9.7 min.", "r²SCAN+U search for the lowest filling of the orbitals, 5 runs (spin-polarised, light settings): from 14 s to 85 s (both of those: 24 atoms, 8 k-points) on 4 vCPUs (AMD EPYC), summing to 4.4 min.", "r²SCAN+U relaxation, 21 runs (spin-polarised): from 15 s (12 atoms, 240 k-points, 2 steps) to 2.1 min (24 atoms, 120 k-points, 15 steps) on 16 vCPUs, summing to 19 min.", "r²SCAN+U single point, 7 runs (12 atoms, spin-polarised): from 28 s (60 k-points) to 4.4 min (120 k-points, light settings) on 4 vCPUs (AMD EPYC), summing to 12 min.", "r²SCAN+U single point, 14 runs (spin-polarised, light settings): from 31 s (24 atoms, 60 k-points) to 5.2 min (24 atoms, 64 k-points) on 16 vCPUs (AMD EPYC), summing to 22 min.", "r²SCAN+U single point with band energies, 2 runs (24 atoms, 120 k-points, spin-polarised): 35 s (bands at 98 k-points) and 64 s (bands at 203 k-points) on 16 vCPUs (AMD EPYC).", "Together these used 15 vCPU-hours."]}}